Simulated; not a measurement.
{"material": "amorphous In₂Zn₂O₅ on GaN", "family": "amorphous insulators on GaN and silicon carbide", "design": {"channel": "GaN", "host": "Zn", "guest": "In", "share": 0.5, "nitrogen": 0}, "what": "one periodic stack of amorphous In₂Zn₂O₅ and GaN(0001), with two interfaces", "formula": "Ga120In30Zn30H18N120O84", "method": "Quenched from the melt with the learned potential PET-MAD, and partly relaxed in r²SCAN with the channel's inner planes held. The barriers use this stack's line-up, HSE06 edges for the channel, and dielectric-dependent PBE0 edges for the vibrating glass. The channel is two mirrored halves, whose backs are capped with hydrogen and face each other across a gap.", "check_against_measurements": {"summary": "Barriers for holes were compared with 18 photoemission values from three groups, mostly of simple oxides on GaN. A change of insulator within one group's values was 0.63 eV off, against 1.03 eV for predicting no change, but among the metal oxides alone it was hardly better than predicting no change. Barriers for electrons failed the same check (1.6 eV off, no better than no change), and oxynitrides, the interface's own dipole and the other properties are unchecked.", "properties": {"barrier for holes": {"bar": "missed, with an error in a change of 0.63 eV, where 0.5 was allowed and predicting no change gives 1.03", "least_change_taken_as_resolved": "0.65 eV"}}, "failed": {"barrier for electrons": "an error in a change of 1.63 eV, against a bar of 0.50 and 1.60 for predicting no change"}}, "known_limit": "Against 12 measured cases on GaN and SiC, ten of this method's conduction edges were within about 0.8 eV, as often high as low. MgO's was about 3 eV too low, and that of an oxide of Al and Ti 1.5 eV too high. So a change in the barrier for electrons between insulators was no better than predicting none.", "caveats": ["By our own rule, a cell is partly crystallised if its cations' strongest Bragg peak is over half a perfect crystal's. Glassy ones have 0.15 to 0.4 of it, and some lie between.", "The hybrid's gaps of these glasses can miss those of real films by about 2 eV either way. Silica's is 9.9 eV against a measured 8.9 (Afanas'ev and Stesmans, 2000), and MgO's barriers on GaN are 2.3 eV for holes and 0.1 for electrons, against a measured 1.2 and 2.8 (Supardan and colleagues, 2019)."], "against_photoemission": "This very pair wasn't compared. In the check's ZnO on GaN, the barrier for holes is 0.71 eV below one group's measured value. This design may miss by another amount.", "quench_ps": 13.8, "partly_crystallised": false, "strongest_bragg_peak_of_the_cations": 0.289, "barriers_ev": {"electrons": -1.59, "holes": 0.873}, "r2scan_gap_at_one_k_point_ev": 1.289, "largest_force_left_ev_angstrom": 0.097, "structure_from_learned_potential": {"lattice_angstrom": [[9.567, 5.524, 0.0], [-9.567, 5.524, 0.0], [0.0, 0.0, 49.571]], "sites_fractional": [["Ga", 0.0026, 0.5032, 0.5644], ["Ga", 0.1682, 0.8323, 0.5663], ["Ga", 0.0055, 0.0019, 0.5662], ["Ga", 0.1703, 0.3376, 0.5644], ["Ga", 0.3378, 0.6693, 0.5681], ["Ga", 0.337, 0.1699, 0.5663], ["Ga", 0.5028, 0.5013, 0.5663], ["Ga", 0.6708, 0.8362, 0.5655], ["Ga", 0.5015, 0.0008, 0.5668], ["Ga", 0.6708, 0.335, 0.5665], ["Ga", 0.8351, 0.6672, 0.5669], ["Ga", 0.8358, 0.1645, 0.5642], ["N", 0.1728, 0.6688, 0.553], ["N", 0.3352, 0.0017, 0.5537], ["N", 0.1712, 0.1698, 0.5529], ["N", 0.3382, 0.5049, 0.5532], ["N", 0.5021, 0.8351, 0.5537], ["N", 0.5036, 0.3349, 0.5534], ["N", 0.6688, 0.6675, 0.5532], ["N", 0.8384, 0.9994, 0.5523], ["N", 0.6677, 0.1665, 0.5533], ["N", 0.8342, 0.5015, 0.5528], ["N", 0.002, 0.8331, 0.5533], ["N", 0.0016, 0.3343, 0.5522], ["Ga", 0.1682, 0.6674, 0.5138], ["Ga", 0.3335, 0.0001, 0.5141], ["Ga", 0.1672, 0.1667, 0.5136], ["Ga", 0.3344, 0.5014, 0.5139], ["Ga", 0.4998, 0.8333, 0.5141], ["Ga", 0.5004, 0.3335, 0.5139], ["Ga", 0.6673, 0.6668, 0.5139], ["Ga", 0.8341, 0.9996, 0.5134], ["Ga", 0.6664, 0.1666, 0.5138], ["Ga", 0.8331, 0.5003, 0.5137], ["Ga", 0.0, 0.833, 0.514], ["Ga", 0.0001, 0.3334, 0.5132], ["N", 0.0, 0.5, 0.5007], ["N", 0.1667, 0.8333, 0.5007], ["N", 0.0, 0.0, 0.5007], ["N", 0.1667, 0.3333, 0.5007], ["N", 0.3333, 0.6667, 0.5007], ["N", 0.3333, 0.1667, 0.5007], ["N", 0.5, 0.5, 0.5007], ["N", 0.6667, 0.8333, 0.5007], ["N", 0.5, 0.0, 0.5007], ["N", 0.6667, 0.3333, 0.5007], ["N", 0.8333, 0.6667, 0.5007], ["N", 0.8333, 0.1667, 0.5007], ["Ga", 0.0, 0.5, 0.4612], ["Ga", 0.1667, 0.8333, 0.4612], ["Ga", 0.0, 0.0, 0.4612], ["Ga", 0.1667, 0.3333, 0.4612], ["Ga", 0.3333, 0.6667, 0.4612], ["Ga", 0.3333, 0.1667, 0.4612], ["Ga", 0.5, 0.5, 0.4612], ["Ga", 0.6667, 0.8333, 0.4612], ["Ga", 0.5, 0.0, 0.4612], ["Ga", 0.6667, 0.3333, 0.4612], ["Ga", 0.8333, 0.6667, 0.4612], ["Ga", 0.8333, 0.1667, 0.4612], ["N", 0.1667, 0.6667, 0.4483], ["N", 0.3333, 1.0, 0.4483], ["N", 0.1667, 0.1667, 0.4483], ["N", 0.3333, 0.5, 0.4483], ["N", 0.5, 0.8333, 0.4483], ["N", 0.5, 0.3333, 0.4483], ["N", 0.6667, 0.6667, 0.4483], ["N", 0.8333, 1.0, 0.4483], ["N", 0.6667, 0.1667, 0.4483], ["N", 0.8333, 0.5, 0.4483], ["N", 0.0, 0.8333, 0.4483], ["N", 1.0, 0.3333, 0.4483], ["Ga", 0.1667, 0.6667, 0.4088], ["Ga", 0.3333, 1.0, 0.4088], ["Ga", 0.1667, 0.1667, 0.4088], ["Ga", 0.3333, 0.5, 0.4088], ["Ga", 0.5, 0.8333, 0.4088], ["Ga", 0.5, 0.3333, 0.4088], ["Ga", 0.6667, 0.6667, 0.4088], ["Ga", 0.8333, 1.0, 0.4088], ["Ga", 0.6667, 0.1667, 0.4088], ["Ga", 0.8333, 0.5, 0.4088], ["Ga", 0.0, 0.8333, 0.4088], ["Ga", 1.0, 0.3333, 0.4088], ["N", 0.0, 0.5, 0.3959], ["N", 0.1667, 0.8333, 0.3959], ["N", 0.0, 0.0, 0.3959], ["N", 0.1667, 0.3333, 0.3959], ["N", 0.3333, 0.6667, 0.3959], ["N", 0.3333, 0.1667, 0.3959], ["N", 0.5, 0.5, 0.3959], ["N", 0.6667, 0.8333, 0.3959], ["N", 0.5, 0.0, 0.3959], ["N", 0.6667, 0.3333, 0.3959], ["N", 0.8333, 0.6667, 0.3959], ["N", 0.8333, 0.1667, 0.3959], ["Ga", 0.0, 0.5, 0.3564], ["Ga", 0.1667, 0.8333, 0.3564], ["Ga", 0.0, 0.0, 0.3564], ["Ga", 0.1667, 0.3333, 0.3564], ["Ga", 0.3333, 0.6667, 0.3564], ["Ga", 0.3333, 0.1667, 0.3564], ["Ga", 0.5, 0.5, 0.3564], ["Ga", 0.6667, 0.8333, 0.3564], ["Ga", 0.5, 0.0, 0.3564], ["Ga", 0.6667, 0.3333, 0.3564], ["Ga", 0.8333, 0.6667, 0.3564], ["Ga", 0.8333, 0.1667, 0.3564], ["N", 0.1667, 0.6667, 0.3435], ["N", 0.3333, 1.0, 0.3435], ["N", 0.1667, 0.1667, 0.3435], ["N", 0.3333, 0.5, 0.3435], ["N", 0.5, 0.8333, 0.3435], ["N", 0.5, 0.3333, 0.3435], ["N", 0.6667, 0.6667, 0.3435], ["N", 0.8333, 1.0, 0.3435], ["N", 0.6667, 0.1667, 0.3435], ["N", 0.8333, 0.5, 0.3435], ["N", 0.0, 0.8333, 0.3435], ["N", 1.0, 0.3333, 0.3435], ["H", 0.3333, 1.0, 0.3229], ["H", 0.1667, 0.1667, 0.3229], ["H", 0.3333, 0.5, 0.3229], ["H", 0.5, 0.8333, 0.3229], ["H", 0.6667, 0.6667, 0.3229], ["H", 0.6667, 0.1667, 0.3229], ["H", 0.8333, 0.5, 0.3229], ["H", 0.0, 0.8333, 0.3229], ["H", 1.0, 0.3333, 0.3229], ["Ga", 0.9981, 0.4996, 0.0009], ["Ga", 0.1684, 0.8329, 0.9991], ["Ga", 0.9976, 0.9986, 0.999], ["Ga", 0.1668, 0.3355, 0.0009], ["Ga", 0.3337, 0.6678, 0.0002], ["Ga", 0.3326, 0.1644, 0.0007], ["Ga", 0.4994, 0.4974, 0.999], ["Ga", 0.664, 0.8318, 0.9991], ["Ga", 0.5004, 0.0006, 0.9994], ["Ga", 0.6616, 0.3287, 0.9993], ["Ga", 0.8334, 0.6665, 1.0], ["Ga", 0.8324, 0.1681, 0.0006], ["N", 0.1669, 0.6668, 0.0129], ["N", 0.3338, 0.9984, 0.0131], ["N", 0.1629, 0.1654, 0.0127], ["N", 0.3343, 0.5016, 0.0129], ["N", 0.4999, 0.8328, 0.0128], ["N", 0.4976, 0.3326, 0.0132], ["N", 0.665, 0.6661, 0.0122], ["N", 0.8311, 0.9976, 0.0124], ["N", 0.6652, 0.165, 0.0133], ["N", 0.8305, 0.4988, 0.013], ["N", 0.0015, 0.8343, 0.0123], ["N", 0.9994, 0.3335, 0.0135], ["Ga", 0.1669, 0.667, 0.0522], ["Ga", 0.3336, 0.9996, 0.0522], ["Ga", 0.1659, 0.1661, 0.0521], ["Ga", 0.3341, 0.5005, 0.0522], ["Ga", 0.5004, 0.8335, 0.052], ["Ga", 0.5, 0.3335, 0.0521], ["Ga", 0.6663, 0.6665, 0.0518], ["Ga", 0.8331, 0.9994, 0.0519], ["Ga", 0.6663, 0.1666, 0.0522], ["Ga", 0.8326, 0.4996, 0.0521], ["Ga", 0.0005, 0.8336, 0.0518], ["Ga", 1.0, 0.3333, 0.0525], ["N", 0.0, 0.5, 0.0653], ["N", 0.1667, 0.8333, 0.0653], ["N", 0.0, 0.0, 0.0653], ["N", 0.1667, 0.3333, 0.0653], ["N", 0.3333, 0.6667, 0.0653], ["N", 0.3333, 0.1667, 0.0653], ["N", 0.5, 0.5, 0.0653], ["N", 0.6667, 0.8333, 0.0653], ["N", 0.5, 0.0, 0.0653], ["N", 0.6667, 0.3333, 0.0653], ["N", 0.8333, 0.6667, 0.0653], ["N", 0.8333, 0.1667, 0.0653], ["Ga", 0.0, 0.5, 0.1048], ["Ga", 0.1667, 0.8333, 0.1048], ["Ga", 0.0, 0.0, 0.1048], ["Ga", 0.1667, 0.3333, 0.1048], ["Ga", 0.3333, 0.6667, 0.1048], ["Ga", 0.3333, 0.1667, 0.1048], ["Ga", 0.5, 0.5, 0.1048], ["Ga", 0.6667, 0.8333, 0.1048], ["Ga", 0.5, 0.0, 0.1048], ["Ga", 0.6667, 0.3333, 0.1048], ["Ga", 0.8333, 0.6667, 0.1048], ["Ga", 0.8333, 0.1667, 0.1048], ["N", 0.1667, 0.6667, 0.1177], ["N", 0.3333, 1.0, 0.1177], ["N", 0.1667, 0.1667, 0.1177], ["N", 0.3333, 0.5, 0.1177], ["N", 0.5, 0.8333, 0.1177], ["N", 0.5, 0.3333, 0.1177], ["N", 0.6667, 0.6667, 0.1177], ["N", 0.8333, 1.0, 0.1177], ["N", 0.6667, 0.1667, 0.1177], ["N", 0.8333, 0.5, 0.1177], ["N", 0.0, 0.8333, 0.1177], ["N", 1.0, 0.3333, 0.1177], ["Ga", 0.1667, 0.6667, 0.1572], ["Ga", 0.3333, 1.0, 0.1572], ["Ga", 0.1667, 0.1667, 0.1572], ["Ga", 0.3333, 0.5, 0.1572], ["Ga", 0.5, 0.8333, 0.1572], ["Ga", 0.5, 0.3333, 0.1572], ["Ga", 0.6667, 0.6667, 0.1572], ["Ga", 0.8333, 1.0, 0.1572], ["Ga", 0.6667, 0.1667, 0.1572], ["Ga", 0.8333, 0.5, 0.1572], ["Ga", 0.0, 0.8333, 0.1572], ["Ga", 1.0, 0.3333, 0.1572], ["N", 0.0, 0.5, 0.1701], ["N", 0.1667, 0.8333, 0.1701], ["N", 0.0, 0.0, 0.1701], ["N", 0.1667, 0.3333, 0.1701], ["N", 0.3333, 0.6667, 0.1701], ["N", 0.3333, 0.1667, 0.1701], ["N", 0.5, 0.5, 0.1701], ["N", 0.6667, 0.8333, 0.1701], ["N", 0.5, 0.0, 0.1701], ["N", 0.6667, 0.3333, 0.1701], ["N", 0.8333, 0.6667, 0.1701], ["N", 0.8333, 0.1667, 0.1701], ["Ga", 0.0, 0.5, 0.2096], ["Ga", 0.1667, 0.8333, 0.2096], ["Ga", 0.0, 0.0, 0.2096], ["Ga", 0.1667, 0.3333, 0.2096], ["Ga", 0.3333, 0.6667, 0.2096], ["Ga", 0.3333, 0.1667, 0.2096], ["Ga", 0.5, 0.5, 0.2096], ["Ga", 0.6667, 0.8333, 0.2096], ["Ga", 0.5, 0.0, 0.2096], ["Ga", 0.6667, 0.3333, 0.2096], ["Ga", 0.8333, 0.6667, 0.2096], ["Ga", 0.8333, 0.1667, 0.2096], ["N", 0.1667, 0.6667, 0.2225], ["N", 0.3333, 1.0, 0.2225], ["N", 0.1667, 0.1667, 0.2225], ["N", 0.3333, 0.5, 0.2225], ["N", 0.5, 0.8333, 0.2225], ["N", 0.5, 0.3333, 0.2225], ["N", 0.6667, 0.6667, 0.2225], ["N", 0.8333, 1.0, 0.2225], ["N", 0.6667, 0.1667, 0.2225], ["N", 0.8333, 0.5, 0.2225], ["N", 0.0, 0.8333, 0.2225], ["N", 1.0, 0.3333, 0.2225], ["H", 0.3333, 1.0, 0.2431], ["H", 0.1667, 0.1667, 0.2431], ["H", 0.3333, 0.5, 0.2431], ["H", 0.5, 0.8333, 0.2431], ["H", 0.6667, 0.6667, 0.2431], ["H", 0.6667, 0.1667, 0.2431], ["H", 0.8333, 0.5, 0.2431], ["H", 0.0, 0.8333, 0.2431], ["H", 1.0, 0.3333, 0.2431], ["O", 0.6551, 0.3186, 0.963], ["O", 0.0039, 0.0177, 0.7059], ["Zn", 0.9245, 0.3769, 0.8911], ["O", 0.4271, 0.8349, 0.6633], ["O", 0.1984, 0.7175, 0.6999], ["O", 0.9172, 0.8685, 0.6519], ["In", 0.1924, 0.9999, 0.8785], ["In", 0.1438, 0.3877, 0.7409], ["In", 0.9945, 0.6257, 0.6876], ["O", 0.3367, 0.6733, 0.9619], ["O", 0.4337, 0.8174, 0.7514], ["O", 0.5677, 0.3944, 0.7912], ["O", 0.6144, 0.7061, 0.6548], ["In", 0.9469, 0.9287, 0.8355], ["Zn", 0.8691, 0.1894, 0.7892], ["O", 0.835, 0.6667, 0.9627], ["Zn", 0.3282, 0.4983, 0.6252], ["In", 0.8131, 0.4847, 0.9463], ["O", 0.0298, 0.8673, 0.9095], ["In", 0.4511, 0.1867, 0.7314], ["O", 0.5781, 0.3896, 0.7125], ["O", 0.8484, 0.0662, 0.9126], ["In", 0.1049, 0.0464, 0.6704], ["O", 0.8654, 0.3603, 0.7988], ["O", 0.9881, 0.9908, 0.9606], ["In", 0.609, 0.0158, 0.7424], ["O", 0.0048, 0.2125, 0.7616], ["O", 0.248, 0.3048, 0.8022], ["Zn", 0.008, 0.8102, 0.6247], ["O", 0.2249, 0.3959, 0.8616], ["Zn", 0.9964, 0.3351, 0.6149], ["O", 0.1414, 0.4891, 0.8122], ["O", 0.5031, 0.5023, 0.6039], ["Zn", 0.3249, 0.0007, 0.6197], ["Zn", 0.3924, 0.341, 0.7767], ["O", 0.8511, 0.6854, 0.7037], ["In", 0.6782, 0.1598, 0.6268], ["O", 0.3452, 0.6738, 0.6062], ["In", 0.8377, 0.8625, 0.726], ["O", 0.1954, 0.1893, 0.92], ["Zn", 0.7076, 0.3496, 0.7802], ["O", 0.2279, 0.9676, 0.6543], ["In", 0.3456, 0.85, 0.9372], ["O", 0.0028, 0.5043, 0.6012], ["In", 0.6801, 0.0152, 0.9402], ["O", 0.0595, 0.5581, 0.8643], ["Zn", 0.6643, 0.6726, 0.6189], ["O", 0.3398, 0.1753, 0.6043], ["O", 0.4232, 0.7666, 0.8609], ["Zn", 0.8286, 0.1039, 0.8532], ["In", 0.2562, 0.5832, 0.8778], ["O", 0.2824, 0.1842, 0.7536], ["O", 0.3478, 0.4873, 0.7579], ["O", 0.9537, 0.1262, 0.8196], ["O", 0.024, 0.0106, 0.6032], ["O", 0.1098, 0.9733, 0.8084], ["In", 0.4876, 0.6745, 0.7367], ["O", 0.487, 0.4924, 0.9617], ["Zn", 0.1614, 0.2691, 0.8892], ["In", 0.1033, 0.1162, 0.7815], ["In", 0.6815, 0.3177, 0.6833], ["O", 0.8394, 0.1558, 0.6013], ["In", 0.5767, 0.7703, 0.8867], ["O", 0.0388, 0.8101, 0.8548], ["O", 0.3322, 0.9814, 0.8513], ["O", 0.5304, 0.9139, 0.9091], ["In", 0.0174, 0.3385, 0.6725], ["O", 0.8502, 0.2741, 0.8592], ["Zn", 0.0337, 0.5303, 0.7843], ["Zn", 0.3393, 0.3234, 0.9472], ["In", 0.192, 0.8507, 0.8229], ["O", 0.8146, 0.7916, 0.8051], ["In", 0.6662, 0.604, 0.7877], ["In", 0.856, 0.9944, 0.6277], ["Zn", 0.1822, 0.1965, 0.6199], ["O", 0.1713, 0.827, 0.6036], ["O", 0.8404, 0.1676, 0.9637], ["O", 0.3206, 0.1592, 0.9642], ["In", 0.3628, 0.3816, 0.6901], ["O", 0.5358, 0.184, 0.6528], ["O", 0.2868, 0.9613, 0.7257], ["Zn", 0.8472, 0.5007, 0.6258], ["Zn", 0.492, 0.6489, 0.9442], ["In", 0.0189, 0.6851, 0.8912], ["Zn", 0.9681, 0.7757, 0.7788], ["Zn", 0.9023, 0.9398, 0.8967], ["Zn", 0.1611, 0.6493, 0.624], ["O", 0.6011, 0.1881, 0.7578], ["In", 0.3754, 0.9792, 0.6822], ["O", 0.9966, 0.9254, 0.7557], ["O", 0.7365, 0.9062, 0.8502], ["O", 0.1293, 0.7445, 0.7867], ["O", 0.9952, 0.5014, 0.9638], ["Zn", 0.1277, 0.3065, 0.8295], ["O", 0.1698, 0.3477, 0.6017], ["Zn", 0.9669, 0.4258, 0.8345], ["O", 0.7055, 0.0086, 0.7805], ["O", 0.6928, 0.9996, 0.6476], ["O", 0.1722, 0.3491, 0.9631], ["O", 0.8623, 0.4977, 0.9066], ["Zn", 0.7599, 0.6786, 0.6687], ["O", 0.1534, 0.3418, 0.7013], ["O", 0.6745, 0.3328, 0.604], ["In", 0.2297, 0.765, 0.7424], ["O", 0.3182, 0.9874, 0.9083], ["O", 0.1947, 0.6793, 0.9118], ["Zn", 0.316, 0.5221, 0.7978], ["O", 0.3501, 0.357, 0.6479], ["O", 0.0387, 0.1729, 0.6491], ["O", 0.4092, 0.5985, 0.9083], ["O", 0.3045, 0.1721, 0.696], ["Zn", 0.42, 0.9275, 0.8788], ["O", 0.513, 0.6547, 0.8019], ["O", 0.5615, 0.1083, 0.7051], ["O", 0.8288, 0.6646, 0.6043], ["O", 0.7382, 0.766, 0.9061], ["Zn", 0.8126, 0.8033, 0.9438], ["O", 0.7013, 0.4813, 0.6547], ["Zn", 0.3039, 0.6479, 0.6789], ["In", 0.0082, 0.1824, 0.9408], ["O", 0.5082, 0.9896, 0.9625], ["O", 0.8922, 0.4113, 0.6966], ["In", 0.1714, 0.9976, 0.9409], ["O", 0.4177, 0.5876, 0.6992], ["O", 0.8665, 0.3234, 0.6446], ["O", 0.658, 0.8247, 0.9605], ["O", 0.1837, 0.8402, 0.962], ["O", 0.8307, 0.5749, 0.7671], ["Zn", 0.5102, 0.8415, 0.6249], ["In", 0.159, 0.518, 0.9413], ["In", 0.5165, 0.3441, 0.6293], ["O", 0.0111, 0.6547, 0.6466], ["O", 0.0485, 0.0671, 0.8699], ["O", 0.4944, 0.9996, 0.6049], ["O", 0.673, 0.6817, 0.7471], ["In", 0.6555, 0.8588, 0.8093], ["O", 0.0655, 0.361, 0.9119], ["O", 0.1871, 0.5162, 0.6508], ["Zn", 0.7325, 0.5444, 0.7318], ["Zn", 0.6121, 0.8569, 0.6766], ["Zn", 0.156, 0.0362, 0.7278], ["O", 0.6732, 0.8409, 0.6027], ["O", 0.6636, 0.8887, 0.7157], ["O", 0.1073, 0.55, 0.7487]]}, "structure_after_r2scan": {"lattice_angstrom": [[9.567, 5.524, 0.0], [-9.567, 5.524, 0.0], [0.0, 0.0, 49.571]], "sites_fractional": [["Ga", 0.0012, 0.5027, 0.5644], ["Ga", 0.1674, 0.8317, 0.5665], ["Ga", 0.0044, 0.0011, 0.5661], ["Ga", 0.1686, 0.3363, 0.5643], ["Ga", 0.3363, 0.6681, 0.5678], ["Ga", 0.3361, 0.1689, 0.5665], ["Ga", 0.5017, 0.5005, 0.5664], ["Ga", 0.6692, 0.8351, 0.5657], ["Ga", 0.5, 0.9999, 0.5668], ["Ga", 0.6696, 0.3344, 0.5666], ["Ga", 0.8337, 0.6663, 0.5669], ["Ga", 0.8336, 0.1629, 0.5642], ["N", 0.1716, 0.6683, 0.5531], ["N", 0.3341, 0.001, 0.5538], ["N", 0.1704, 0.1689, 0.553], ["N", 0.3369, 0.5036, 0.5533], ["N", 0.501, 0.8344, 0.5537], ["N", 0.5025, 0.3343, 0.5536], ["N", 0.6677, 0.667, 0.5534], ["N", 0.8367, 0.9982, 0.5524], ["N", 0.6662, 0.1659, 0.5534], ["N", 0.833, 0.5009, 0.5528], ["N", 0.0014, 0.8323, 0.5535], ["N", 0.9997, 0.3333, 0.5523], ["Ga", 0.1681, 0.6674, 0.5138], ["Ga", 0.3334, 0.0001, 0.5141], ["Ga", 0.1672, 0.1667, 0.5137], ["Ga", 0.3344, 0.5014, 0.5138], ["Ga", 0.4998, 0.8333, 0.5141], ["Ga", 0.5003, 0.3335, 0.514], ["Ga", 0.667, 0.6666, 0.514], ["Ga", 0.8339, 0.9993, 0.5134], ["Ga", 0.6661, 0.1666, 0.5138], ["Ga", 0.8328, 0.5003, 0.5137], ["Ga", 1.0, 0.8328, 0.514], ["Ga", 0.9999, 0.3334, 0.5132], ["N", 0.0, 0.5, 0.5007], ["N", 0.1667, 0.8333, 0.5007], ["N", 0.0, 0.0, 0.5007], ["N", 0.1667, 0.3333, 0.5007], ["N", 0.3333, 0.6667, 0.5007], ["N", 0.3333, 0.1667, 0.5007], ["N", 0.5, 0.5, 0.5007], ["N", 0.6667, 0.8333, 0.5007], ["N", 0.5, 0.0, 0.5007], ["N", 0.6667, 0.3333, 0.5007], ["N", 0.8333, 0.6667, 0.5007], ["N", 0.8333, 0.1667, 0.5007], ["Ga", 0.0, 0.5, 0.4612], ["Ga", 0.1667, 0.8333, 0.4612], ["Ga", 0.0, 0.0, 0.4612], ["Ga", 0.1667, 0.3333, 0.4612], ["Ga", 0.3333, 0.6667, 0.4612], ["Ga", 0.3333, 0.1667, 0.4612], ["Ga", 0.5, 0.5, 0.4612], ["Ga", 0.6667, 0.8333, 0.4612], ["Ga", 0.5, 0.0, 0.4612], ["Ga", 0.6667, 0.3333, 0.4612], ["Ga", 0.8333, 0.6667, 0.4612], ["Ga", 0.8333, 0.1667, 0.4612], ["N", 0.1667, 0.6667, 0.4483], ["N", 0.3333, 1.0, 0.4483], ["N", 0.1667, 0.1667, 0.4483], ["N", 0.3333, 0.5, 0.4483], ["N", 0.5, 0.8333, 0.4483], ["N", 0.5, 0.3333, 0.4483], ["N", 0.6667, 0.6667, 0.4483], ["N", 0.8333, 1.0, 0.4483], ["N", 0.6667, 0.1667, 0.4483], ["N", 0.8333, 0.5, 0.4483], ["N", 0.0, 0.8333, 0.4483], ["N", 1.0, 0.3333, 0.4483], ["Ga", 0.1667, 0.6667, 0.4088], ["Ga", 0.3333, 1.0, 0.4088], ["Ga", 0.1667, 0.1667, 0.4088], ["Ga", 0.3333, 0.5, 0.4088], ["Ga", 0.5, 0.8333, 0.4088], ["Ga", 0.5, 0.3333, 0.4088], ["Ga", 0.6667, 0.6667, 0.4088], ["Ga", 0.8333, 1.0, 0.4088], ["Ga", 0.6667, 0.1667, 0.4088], ["Ga", 0.8333, 0.5, 0.4088], ["Ga", 0.0, 0.8333, 0.4088], ["Ga", 1.0, 0.3333, 0.4088], ["N", 0.0, 0.5, 0.3959], ["N", 0.1667, 0.8333, 0.3959], ["N", 0.0, 0.0, 0.3959], ["N", 0.1667, 0.3333, 0.3959], ["N", 0.3333, 0.6667, 0.3959], ["N", 0.3333, 0.1667, 0.3959], ["N", 0.5, 0.5, 0.3959], ["N", 0.6667, 0.8333, 0.3959], ["N", 0.5, 0.0, 0.3959], ["N", 0.6667, 0.3333, 0.3959], ["N", 0.8333, 0.6667, 0.3959], ["N", 0.8333, 0.1667, 0.3959], ["Ga", 0.0, 0.5, 0.3564], ["Ga", 0.1667, 0.8333, 0.3564], ["Ga", 0.0, 0.0, 0.3564], ["Ga", 0.1667, 0.3333, 0.3564], ["Ga", 0.3333, 0.6667, 0.3564], ["Ga", 0.3333, 0.1667, 0.3564], ["Ga", 0.5, 0.5, 0.3564], ["Ga", 0.6667, 0.8333, 0.3564], ["Ga", 0.5, 0.0, 0.3564], ["Ga", 0.6667, 0.3333, 0.3564], ["Ga", 0.8333, 0.6667, 0.3564], ["Ga", 0.8333, 0.1667, 0.3564], ["N", 0.1667, 0.6667, 0.3435], ["N", 0.3333, 1.0, 0.3435], ["N", 0.1667, 0.1667, 0.3435], ["N", 0.3333, 0.5, 0.3435], ["N", 0.5, 0.8333, 0.3435], ["N", 0.5, 0.3333, 0.3435], ["N", 0.6667, 0.6667, 0.3435], ["N", 0.8333, 1.0, 0.3435], ["N", 0.6667, 0.1667, 0.3435], ["N", 0.8333, 0.5, 0.3435], ["N", 0.0, 0.8333, 0.3435], ["N", 1.0, 0.3333, 0.3435], ["H", 0.3333, 1.0, 0.3229], ["H", 0.1667, 0.1667, 0.3229], ["H", 0.3333, 0.5, 0.3229], ["H", 0.5, 0.8333, 0.3229], ["H", 0.6667, 0.6667, 0.3229], ["H", 0.6667, 0.1667, 0.3229], ["H", 0.8333, 0.5, 0.3229], ["H", 0.0, 0.8333, 0.3229], ["H", 1.0, 0.3333, 0.3229], ["Ga", 0.9977, 0.5002, 0.0009], ["Ga", 0.1681, 0.8337, 0.9993], ["Ga", 0.9973, 0.9997, 0.9992], ["Ga", 0.167, 0.3365, 0.0009], ["Ga", 0.3337, 0.6688, 0.0002], ["Ga", 0.3325, 0.1655, 0.0008], ["Ga", 0.4996, 0.4984, 0.9989], ["Ga", 0.6637, 0.8327, 0.9992], ["Ga", 0.5002, 0.0016, 0.9996], ["Ga", 0.662, 0.3299, 0.9992], ["Ga", 0.8331, 0.6675, 0.0001], ["Ga", 0.8325, 0.1691, 0.0007], ["N", 0.1667, 0.6672, 0.0128], ["N", 0.3338, 0.9995, 0.0131], ["N", 0.163, 0.1666, 0.0127], ["N", 0.3346, 0.5026, 0.0128], ["N", 0.4997, 0.8338, 0.0128], ["N", 0.498, 0.3335, 0.013], ["N", 0.665, 0.667, 0.0122], ["N", 0.8309, 0.9985, 0.0124], ["N", 0.6655, 0.1661, 0.0132], ["N", 0.8307, 0.4998, 0.0129], ["N", 0.0012, 0.8352, 0.0122], ["N", 0.9998, 0.3346, 0.0134], ["Ga", 0.1669, 0.6671, 0.0522], ["Ga", 0.3337, 0.9999, 0.0523], ["Ga", 0.1659, 0.1664, 0.0522], ["Ga", 0.334, 0.5006, 0.0522], ["Ga", 0.5002, 0.8336, 0.0521], ["Ga", 0.5001, 0.3338, 0.0521], ["Ga", 0.6662, 0.6666, 0.0519], ["Ga", 0.833, 0.9995, 0.052], ["Ga", 0.6662, 0.1667, 0.0523], ["Ga", 0.8326, 0.4997, 0.0521], ["Ga", 0.0005, 0.8338, 0.0519], ["Ga", 0.0, 0.3335, 0.0526], ["N", 0.0, 0.5, 0.0653], ["N", 0.1667, 0.8333, 0.0653], ["N", 0.0, 0.0, 0.0653], ["N", 0.1667, 0.3333, 0.0653], ["N", 0.3333, 0.6667, 0.0653], ["N", 0.3333, 0.1667, 0.0653], ["N", 0.5, 0.5, 0.0653], ["N", 0.6667, 0.8333, 0.0653], ["N", 0.5, 0.0, 0.0653], ["N", 0.6667, 0.3333, 0.0653], ["N", 0.8333, 0.6667, 0.0653], ["N", 0.8333, 0.1667, 0.0653], ["Ga", 0.0, 0.5, 0.1048], ["Ga", 0.1667, 0.8333, 0.1048], ["Ga", 0.0, 0.0, 0.1048], ["Ga", 0.1667, 0.3333, 0.1048], ["Ga", 0.3333, 0.6667, 0.1048], ["Ga", 0.3333, 0.1667, 0.1048], ["Ga", 0.5, 0.5, 0.1048], ["Ga", 0.6667, 0.8333, 0.1048], ["Ga", 0.5, 0.0, 0.1048], ["Ga", 0.6667, 0.3333, 0.1048], ["Ga", 0.8333, 0.6667, 0.1048], ["Ga", 0.8333, 0.1667, 0.1048], ["N", 0.1667, 0.6667, 0.1177], ["N", 0.3333, 1.0, 0.1177], ["N", 0.1667, 0.1667, 0.1177], ["N", 0.3333, 0.5, 0.1177], ["N", 0.5, 0.8333, 0.1177], ["N", 0.5, 0.3333, 0.1177], ["N", 0.6667, 0.6667, 0.1177], ["N", 0.8333, 1.0, 0.1177], ["N", 0.6667, 0.1667, 0.1177], ["N", 0.8333, 0.5, 0.1177], ["N", 0.0, 0.8333, 0.1177], ["N", 1.0, 0.3333, 0.1177], ["Ga", 0.1667, 0.6667, 0.1572], ["Ga", 0.3333, 1.0, 0.1572], ["Ga", 0.1667, 0.1667, 0.1572], ["Ga", 0.3333, 0.5, 0.1572], ["Ga", 0.5, 0.8333, 0.1572], ["Ga", 0.5, 0.3333, 0.1572], ["Ga", 0.6667, 0.6667, 0.1572], ["Ga", 0.8333, 1.0, 0.1572], ["Ga", 0.6667, 0.1667, 0.1572], ["Ga", 0.8333, 0.5, 0.1572], ["Ga", 0.0, 0.8333, 0.1572], ["Ga", 1.0, 0.3333, 0.1572], ["N", 0.0, 0.5, 0.1701], ["N", 0.1667, 0.8333, 0.1701], ["N", 0.0, 0.0, 0.1701], ["N", 0.1667, 0.3333, 0.1701], ["N", 0.3333, 0.6667, 0.1701], ["N", 0.3333, 0.1667, 0.1701], ["N", 0.5, 0.5, 0.1701], ["N", 0.6667, 0.8333, 0.1701], ["N", 0.5, 0.0, 0.1701], ["N", 0.6667, 0.3333, 0.1701], ["N", 0.8333, 0.6667, 0.1701], ["N", 0.8333, 0.1667, 0.1701], ["Ga", 0.0, 0.5, 0.2096], ["Ga", 0.1667, 0.8333, 0.2096], ["Ga", 0.0, 0.0, 0.2096], ["Ga", 0.1667, 0.3333, 0.2096], ["Ga", 0.3333, 0.6667, 0.2096], ["Ga", 0.3333, 0.1667, 0.2096], ["Ga", 0.5, 0.5, 0.2096], ["Ga", 0.6667, 0.8333, 0.2096], ["Ga", 0.5, 0.0, 0.2096], ["Ga", 0.6667, 0.3333, 0.2096], ["Ga", 0.8333, 0.6667, 0.2096], ["Ga", 0.8333, 0.1667, 0.2096], ["N", 0.1667, 0.6667, 0.2225], ["N", 0.3333, 1.0, 0.2225], ["N", 0.1667, 0.1667, 0.2225], ["N", 0.3333, 0.5, 0.2225], ["N", 0.5, 0.8333, 0.2225], ["N", 0.5, 0.3333, 0.2225], ["N", 0.6667, 0.6667, 0.2225], ["N", 0.8333, 1.0, 0.2225], ["N", 0.6667, 0.1667, 0.2225], ["N", 0.8333, 0.5, 0.2225], ["N", 0.0, 0.8333, 0.2225], ["N", 1.0, 0.3333, 0.2225], ["H", 0.3333, 1.0, 0.2431], ["H", 0.1667, 0.1667, 0.2431], ["H", 0.3333, 0.5, 0.2431], ["H", 0.5, 0.8333, 0.2431], ["H", 0.6667, 0.6667, 0.2431], ["H", 0.6667, 0.1667, 0.2431], ["H", 0.8333, 0.5, 0.2431], ["H", 0.0, 0.8333, 0.2431], ["H", 1.0, 0.3333, 0.2431], ["O", 0.6556, 0.3211, 0.9628], ["O", 0.9991, 0.0114, 0.7054], ["Zn", 0.927, 0.3857, 0.8907], ["O", 0.4283, 0.8294, 0.6627], ["O", 0.2078, 0.7242, 0.6998], ["O", 0.9166, 0.8635, 0.6515], ["In", 0.1954, 0.0111, 0.8795], ["In", 0.1318, 0.3959, 0.7411], ["In", 0.9997, 0.6225, 0.6882], ["O", 0.3365, 0.6755, 0.9617], ["O", 0.4305, 0.8097, 0.7505], ["O", 0.5682, 0.4002, 0.7882], ["O", 0.6193, 0.7048, 0.6561], ["In", 0.9477, 0.9367, 0.8361], ["Zn", 0.8645, 0.1894, 0.79], ["O", 0.8341, 0.6693, 0.9627], ["Zn", 0.3253, 0.4957, 0.6243], ["In", 0.8126, 0.4879, 0.946], ["O", 0.0311, 0.873, 0.9095], ["In", 0.449, 0.1833, 0.7314], ["O", 0.6027, 0.3831, 0.7162], ["O", 0.8481, 0.0703, 0.9125], ["In", 0.1002, 0.0361, 0.6703], ["O", 0.851, 0.3565, 0.7993], ["O", 0.9873, 0.9938, 0.9606], ["In", 0.605, 0.0074, 0.7427], ["O", 0.0018, 0.2201, 0.7624], ["O", 0.2514, 0.3123, 0.8025], ["Zn", 0.0053, 0.8048, 0.6242], ["O", 0.2201, 0.4033, 0.8612], ["Zn", 0.993, 0.3338, 0.6142], ["O", 0.1307, 0.4901, 0.8092], ["O", 0.5014, 0.501, 0.6042], ["Zn", 0.3249, 0.999, 0.6207], ["Zn", 0.3913, 0.3557, 0.7751], ["O", 0.8585, 0.6834, 0.7048], ["In", 0.6755, 0.1574, 0.6269], ["O", 0.3422, 0.6711, 0.6061], ["In", 0.8374, 0.8557, 0.7262], ["O", 0.1967, 0.193, 0.9192], ["Zn", 0.6784, 0.3158, 0.7838], ["O", 0.2322, 0.9667, 0.6558], ["In", 0.3461, 0.8535, 0.9373], ["O", 0.0012, 0.5041, 0.6012], ["In", 0.6801, 0.0183, 0.9405], ["O", 0.0608, 0.5654, 0.8638], ["Zn", 0.6625, 0.6704, 0.6197], ["O", 0.3386, 0.1727, 0.6047], ["O", 0.4224, 0.775, 0.8607], ["Zn", 0.8292, 0.1105, 0.8541], ["In", 0.2572, 0.5911, 0.878], ["O", 0.2837, 0.1861, 0.7548], ["O", 0.3376, 0.4914, 0.7574], ["O", 0.9556, 0.1331, 0.8201], ["O", 0.0218, 0.0094, 0.6032], ["O", 0.1056, 0.9752, 0.808], ["In", 0.4904, 0.6708, 0.736], ["O", 0.4867, 0.4948, 0.9614], ["Zn", 0.1576, 0.2746, 0.8889], ["In", 0.1045, 0.1264, 0.7819], ["In", 0.6816, 0.3141, 0.6837], ["O", 0.8366, 0.153, 0.6014], ["In", 0.5787, 0.7804, 0.8866], ["O", 0.0434, 0.8198, 0.8551], ["O", 0.3362, 0.9961, 0.8518], ["O", 0.5321, 0.9205, 0.9091], ["In", 0.0112, 0.3318, 0.6718], ["O", 0.8518, 0.2816, 0.8589], ["Zn", 0.0062, 0.5353, 0.7826], ["Zn", 0.3383, 0.3258, 0.9471], ["In", 0.1978, 0.8628, 0.8237], ["O", 0.8098, 0.7966, 0.8074], ["In", 0.6772, 0.6108, 0.7882], ["In", 0.8545, 0.9918, 0.6278], ["Zn", 0.18, 0.1939, 0.6198], ["O", 0.1709, 0.8262, 0.604], ["O", 0.841, 0.17, 0.9637], ["O", 0.3194, 0.1623, 0.9643], ["In", 0.3389, 0.3746, 0.6888], ["O", 0.5373, 0.1853, 0.6532], ["O", 0.2767, 0.9596, 0.7267], ["Zn", 0.8452, 0.4981, 0.6262], ["Zn", 0.4918, 0.6513, 0.9439], ["In", 0.0205, 0.6921, 0.891], ["Zn", 0.9856, 0.7989, 0.7802], ["Zn", 0.903, 0.9438, 0.8971], ["Zn", 0.1599, 0.6472, 0.624], ["O", 0.5807, 0.1654, 0.76], ["In", 0.3651, 0.9572, 0.6844], ["O", 0.9928, 0.9376, 0.7566], ["O", 0.7333, 0.913, 0.8513], ["O", 0.1425, 0.7571, 0.7874], ["O", 0.994, 0.5033, 0.9636], ["Zn", 0.1288, 0.3181, 0.8286], ["O", 0.1663, 0.3446, 0.6017], ["Zn", 0.9672, 0.4327, 0.8339], ["O", 0.7009, 0.007, 0.7817], ["O", 0.6968, 0.0022, 0.6485], ["O", 0.1719, 0.3512, 0.963], ["O", 0.8629, 0.505, 0.9062], ["Zn", 0.764, 0.6743, 0.6695], ["O", 0.1398, 0.3386, 0.7023], ["O", 0.6724, 0.3316, 0.6042], ["In", 0.2289, 0.7682, 0.7438], ["O", 0.3192, 0.9918, 0.9088], ["O", 0.1943, 0.6836, 0.9117], ["Zn", 0.3127, 0.5331, 0.797], ["O", 0.3441, 0.3521, 0.6472], ["O", 0.0375, 0.1676, 0.6497], ["O", 0.4117, 0.6056, 0.9075], ["O", 0.3037, 0.1782, 0.6977], ["Zn", 0.42, 0.9361, 0.8793], ["O", 0.5124, 0.6537, 0.8013], ["O", 0.5536, 0.0945, 0.7059], ["O", 0.8268, 0.6621, 0.6044], ["O", 0.7376, 0.7707, 0.906], ["Zn", 0.8101, 0.8047, 0.9439], ["O", 0.7002, 0.4791, 0.6552], ["Zn", 0.3045, 0.6439, 0.6781], ["In", 0.0082, 0.1856, 0.9407], ["O", 0.5078, 0.9926, 0.9626], ["O", 0.8942, 0.4069, 0.6965], ["In", 0.1698, 0.0001, 0.9414], ["O", 0.4127, 0.5803, 0.699], ["O", 0.8634, 0.322, 0.6442], ["O", 0.657, 0.8271, 0.9605], ["O", 0.1841, 0.8433, 0.9622], ["O", 0.8545, 0.599, 0.77], ["Zn", 0.5082, 0.8392, 0.6246], ["In", 0.1585, 0.521, 0.9414], ["In", 0.515, 0.342, 0.6298], ["O", 0.011, 0.6519, 0.6472], ["O", 0.0484, 0.0739, 0.87], ["O", 0.4936, 0.9974, 0.605], ["O", 0.6743, 0.6749, 0.7472], ["In", 0.65, 0.8575, 0.8106], ["O", 0.0647, 0.3651, 0.9118], ["O", 0.1838, 0.5101, 0.6509], ["Zn", 0.7496, 0.5435, 0.7343], ["Zn", 0.6154, 0.8571, 0.6765], ["Zn", 0.1539, 0.0458, 0.7283], ["O", 0.6706, 0.8382, 0.6032], ["O", 0.6619, 0.8815, 0.7162], ["O", 0.0899, 0.5552, 0.7475]]}, "definitions": "The barrier for holes is the channel's valence edge less the insulator's, and that for electrons is the insulator's conduction edge less the channel's. By our own rule, the glass's valence edge passes over one filled level for every 20 anions, which in oxides usually puts it 0.2 to 0.7 eV under the highest, and with nitrogen can put it further. Its conduction edge passes over up to as many empty levels that are spread over fewer than ten atoms.", "run_times": ["r²SCAN and HSE06 on the channel's crystal (4 atoms): 11 s on 16 vCPUs (Intel Xeon).", "melt, quench and vibrations of the glass with PET-MAD, 6 runs (126 atoms): 2,170 to 3,081 s each on 4 vCPUs (AMD EPYC).", "r²SCAN relaxation of the glass in the DFT code, 6 runs (126 atoms): 197 to 872 s each on 16 vCPUs (AMD EPYC).", "levels of the glass in the DFT code, once with HSE06 and twice with dielectric-dependent PBE0, 6 runs (126 atoms): 428 to 896 s each on 16 vCPUs (AMD EPYC, Intel Xeon).", "melt and quench of the insulator on the channel with PET-MAD, 10 runs (312 atoms): 725 to 1,678 s each on 16 vCPUs (AMD EPYC, Intel Xeon).", "r²SCAN relaxation of the stack in the DFT code, 10 runs (402 atoms): 415 to 850 s each on 16 vCPUs (AMD EPYC, Intel Xeon)."]}